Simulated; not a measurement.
{"series": "Interstitials at the 30° Shockley partial (Cd core) in CdTe", "what_changes": "the defect", "about": "These values are gathered from the members' own records, and the series may have further members that aren't given here. A pair of members is compared in the methods that have both. The methods disagree on it if two put it in opposite orders, each by more than any stated margin, and it's otherwise too close to tell if one is within that margin. Signs are counted likewise. A percentage is null where the mean size is within the margin. Agreement between methods doesn't show that they're right.", "quantities": [{"quantity": "the binding energy at the best place found, with the Fermi level at mid-gap unless a note says otherwise, in eV (positive for attraction)", "methods_and_checks": ["Plane-wave PAW DFT, on periodic arrays of dislocations 1 to 4 nm apart. r²SCAN relaxed the structures, and the other methods are single points. This kind of calculation missed its small check against measurements. In Si, r²SCAN binds neutral O 44% and neutral B 90% more strongly than measured, and neutral Au 53% more weakly, though measurements average over sites. A weaker check of sites, mostly against images of nitride alloys, passed with 9 of 10: in eight cases in GaN, AlN and diamond (four from one experiment) r²SCAN puts the solute on the observed side of the core, as its size alone would, and in GaN it picks the dislocation that gathers more Al, but not the one that gathers more Mg. Binding energies in other hosts, and the charge levels, are unchecked."], "members": [{"member": "H", "note": "Its charge is −1 at the core and +1 in the perfect crystal. Its record lists doubts."}, {"member": "Li", "note": "Its charge is +1 at the core and +1 in the perfect crystal. Its record lists doubts.", "r²SCAN": -0.16, "HSE06": -0.17, "dielectric-dependent r²SCAN hybrid": -0.17}, {"member": "Na", "note": "Its charge is +1 at the core and +1 in the perfect crystal. Its record lists doubts.", "r²SCAN": -0.1, "HSE06": -0.1, "dielectric-dependent r²SCAN hybrid": -0.1}, {"member": "Cl", "note": "Its charge is −1 at the core and −1 in the perfect crystal. Its record lists doubts.", "r²SCAN": 1.45, "HSE06": 1.47, "dielectric-dependent r²SCAN hybrid": 1.47}, {"member": "Cu", "note": "Its charge is +1 at the core and +1 in the perfect crystal. Its record lists doubts.", "r²SCAN": 0.09, "HSE06": 0.07, "dielectric-dependent r²SCAN hybrid": 0.08}, {"member": "Ag", "note": "Its charge is +1 at the core and +1 in the perfect crystal. Its record lists doubts.", "r²SCAN": -0.17, "HSE06": -0.18, "dielectric-dependent r²SCAN hybrid": -0.18}]}]}